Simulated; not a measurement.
{"formula": "Ca4RhPt", "space_group": "C2/c", "property": "Bader charges", "method": {"name": "r²SCAN, with Bader's analysis of the density", "program": "our DFT code", "known_error": "In our tests on over 100 crystals, our DFT code's and VASP's mean charges of an element differed by 0.01 e in the median, and by about 0.3 e at most, in perchlorates, where our DFT code's match a calculation with all the electrons."}, "notes": ["A Bader charge is not an oxidation state: in a salt it's usually smaller, and in an alloy it also counts how the atoms share the space.", "Our own script averages the atoms' charges, and gives any maximum of the density on a bond between two like atoms of a non-metal or metalloid to those atoms.", "Electrons between the atoms, as in an electride, count as an atom's unless the density has a maximum there.", "The values leave out spin–orbit coupling."], "structure": {"cell": {"a": 9.143, "b": 13.32, "c": 6.402, "beta": 124.13}, "sites": [["Ca", "8f", 0.1274, 0.1774, 0.0943], ["Ca", "8f", 0.1994, 0.4429, 0.2637], ["Rh", "4e", 0, 0.0033, 0.25], ["Pt", "4e", 0, 0.6366, 0.25]], "relaxed_in": "r²SCAN", "starting_structure": "a calculated one from the Alexandria database"}, "values": {"mean_charges_e": {"Ca": 1.21, "Rh": -2.19, "Pt": -2.63}, "mean_basin_volumes_Å3": {"Ca": 17.5, "Rh": 39.6, "Pt": 51.6}}, "ground_state": {"method": "r²SCAN", "program": "our DFT code", "energy_above_hull_meV_per_atom": 0, "magnetic_order": "none"}, "run_times": {"this_property": ["Our DFT code, r²SCAN single point with Bader charges (12 atoms, 288 k-points): 22 s on 16 vCPUs (AMD EPYC)."]}}